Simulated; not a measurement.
{"formula": "Tl3Ba2PaO6", "space_group": "C2/m", "property": "effective masses", "method": {"name": "r²SCAN without spin–orbit coupling or phonons, as the bare bands' conductivity masses, averaged over each edge's carriers at 300 K", "program": "The DFT code and BoltzTraP2 26.3.1", "known_error": "We have no test on f bands, whose masses depend strongly on the functional."}, "notes": ["A carrier's mass is the harmonic mean over directions.", "The distance to the next band is the least at one k-point, among the states within 0.1 eV of the edge.", "In reality an actinide's 5f bands are much changed by spin–orbit coupling and by correlation, which are left out, so the figures for any edge that is made of them are only a rough guide.", "Coordinates of k are in the reciprocal axes of the conventional cell.", "The remaining notes are on the crystal's structure and ground state.", "Few compounds of Pa have been made, so a missing competing phase is likelier than usual.", "Where empty 5f levels set the gap, that in r²SCAN can be far narrower than a hybrid functional's, and we haven't tested it against measurement.", "With spin–orbit coupling a gap in r²SCAN is usually too narrow, so it needn't be nearer the real one than the gap without."], "caution": "Some of these results are doubtful; see the notes after them.", "structure": {"cell": {"a": 6.706, "b": 11.63, "c": 6.599, "beta": 108.78}, "sites": [["Tl", "2a", 0, 0, 0], ["Tl", "4g", 0, 0.3473, 0], ["Ba", "4h", 0, 0.1694, 0.5], ["Pa", "2d", 0, 0.5, 0.5], ["O", "4i", 0.2965, 0, 0.7211], ["O", "8j", 0.2012, 0.3651, 0.6761]], "relaxed_in": "r²SCAN", "starting_structure": "a calculated one from the Alexandria database"}, "values": {"electron_mass_mₑ": 0.64, "electron_masses_by_direction_mₑ": {"at 10° from a": 0.32, "at 10° from the normal to the ab plane": 1.1, "along b": 1.5}, "electron_density_of_states_mass_mₑ": 0.77, "effective_density_of_conduction_states_at_300_K_per_cm3": 1.7e+19, "conduction_bottom_at": "zone-boundary point k = (0, 1, 0.5)", "distance_to_the_next_conduction_band_eV": 0.85, "hole_mass_mₑ": 1.3, "hole_masses_by_direction_mₑ": {"along b": 0.92, "at 6° from the normal to the ab plane": 1.0, "at 6° from a": 2.9}, "hole_density_of_states_mass_mₑ": 2.6, "effective_density_of_valence_states_at_300_K_per_cm3": 1e+20, "valence_top_at": "near k = (0.24, 0, −0.09)", "distance_to_the_next_valence_band_eV": 0.27}, "ground_state": {"method": "r²SCAN", "program": "dft", "energy_above_hull_meV_per_atom": 68, "magnetic_order": "none"}, "notes_on_the_results": {"notes": ["HSE06 puts the valence top at Γ, so the holes' masses may differ from these."]}, "run_times": {"this_property": ["r²SCAN single point with band energies, 5 runs (12 atoms, 36 k-points): from 7 s (bands at 76 k-points) to 12 s (bands at 263 k-points) on 16 vCPUs (Intel Xeon), summing to 52 s.", "r²SCAN single point with band energies (12 atoms, 36 k-points, bands at 1 k-point): 6 s on 4 vCPUs (AMD EPYC).", "BoltzTraP2, band interpolation and Boltzmann transport (12 atoms, 4 bands, 578 irreducible k-points): 7 s on 4 vCPUs (AMD EPYC).", "Together these used 15 vCPU-minutes."]}}